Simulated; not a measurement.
{"material": "amorphous SiO₂/largely crystalline HfO₂ with an oxide layer of Ge", "family": "dipole layers between amorphous silica and largely crystalline hafnia", "design": {"dopant": "Ge", "codopant": null, "share": 50}, "added_cations_1e14_per_cm2": {"Ge": 7.26}, "method": "Learned potentials made this structure. NEP89 quenched the two films, and PET-MAD relaxed them, and then, with every mass set to 25 u, melted the middle of the stack at 5000 K, held it at 3200 K for 4.5 ps, cooled it to 1400 K in 9 ps and then to 100 K, and relaxed it. r²SCAN at 500 eV (PAW, Γ point, dipole correction) then relaxed it for up to 12 steps, towards 0.12 eV/Å. Atoms tagged 0 stayed where the potentials put them, and those tagged 2 moved as one body. The undoped stacks' and crystalline oxides' values were calculated beforehand in the DFT code, with the same PAW files. A threshold shift is the vacuum step of a blank, which is the same stack with a layer of HfO₂, less this stack's.", "check_against_measurements": "This method missed its check: for six elements, differences between mean shifts were 0.32 V off, where 0.25 was allowed and predicting no change gives 0.44. That supports a large change's direction, and not its size. The other quantities are unchecked. No measured shift was compared for Ge.", "limits": "There is no silicon channel, gate metal or fixed charge, and the layer was put at the interface by hand. The potentials have no explicit long-range electrostatics. PET-MAD's energies favour large dipoles more than r²SCAN's do, so it probably exaggerates differences between layers. The slab's free faces can set its gap. The melt's height is fixed by an assumed volume for each oxide, which the added thickness mostly repeats.", "note": "This is one small glass. Its step scatters from glass to glass by 0.6 to 1.2 V, depending on the layer, so only the mean of many is a prediction. A state's shares are as the DFT code divides it among the atoms, and another division would give other shares.", "zero_of_the_shifts": "The blank only adds HfO₂ to HfO₂, which should shift nothing, yet its vacuum step lies 0.26 ± 0.05 V from that of the stack with no layer, for an unknown cause. So the zero of these shifts is unsure by about that much, and those from the blank were mostly more negative than the measured ones.", "threshold_shift_of_all_cells_V": {"mean": 0.011, "standard_error": 0.078, "cells": 122, "mean_from_the_stack_with_no_layer": 0.277}, "r2SCAN": {"vacuum_step_hafnia_less_silica_eV": -3.476, "slab_gap_eV": 0.331, "highest_filled_state_shares": {"O": 0.97, "Si": 0.03, "Hf": 0.0, "Ge": 0.0}, "lowest_empty_state_shares": {"O": 0.52, "Si": 0.01, "Hf": 0.19, "Ge": 0.28}, "threshold_shift_V": 2.21, "largest_force_left_eV_per_angstrom": 1.046, "dopants": {"Ge": {"effective_coordination_number": 4.04, "oxygen_bond_angstrom": 1.79, "share_of_its_oxygens_on_Si": 0.21, "share_of_its_oxygens_on_Hf": 0.68}}, "Si_O_Si_bridges": 43, "oxygens_on_one_Si": 11, "O_O_bonds": 1}, "structure_from_the_learned_potentials": {"cell_angstrom": [10.5, 10.5, 29.0], "elements": "O O Si O O O O O O Si Si O Si Si Si O O O Si O O O Si O O O Si Si O O Si O O O Si O Si O O Si O O O O O Si O Si O Si Si O O Si Si Si O O O O O Si O O O O Si Si O O O O Hf O O Hf Hf O O Hf O O O Hf O O O O O O O O O Hf O O O Hf Hf O O Hf O Hf O O Hf O Hf O Hf O O O Hf O Hf Hf O O O O O Hf Hf O Hf Hf Hf Hf O O O O O O Hf O O O O Hf O O O O Ge O O Ge Ge Ge O O Ge O O Ge O O O O Ge O O O O Ge", "tags": "011110111000001011111011111000010110111000100010011000110110111011010101211221211111222112112222112221111222212121111222221121121111112211222222111111111111111111111111", "positions_angstrom": [[4.499, 5.243, 8.023], [1.986, 2.212, 9.502], [5.563, 3.08, 13.307], [5.435, 1.899, 14.378], [1.924, 8.036, 11.296], [5.368, 9.921, 7.853], [1.649, 2.98, 11.949], [8.586, 10.145, 10.7], [0.03, 3.78, 10.027], [0.792, 3.009, 8.674], [7.914, 2.068, 6.399], [8.447, 5.785, 8.533], [2.76, 0.124, 5.659], [0.438, 2.083, 5.889], [7.917, 6.356, 9.942], [2.792, 8.955, 5.246], [3.4, 6.553, 12.739], [9.141, 9.244, 8.095], [1.87, 6.9, 12.413], [7.957, 8.665, 7.758], [0.499, 9.395, 9.771], [0.823, 3.657, 5.504], [7.4, 5.375, 12.794], [5.976, 1.057, 9.834], [1.348, 7.623, 13.766], [7.944, 2.248, 10.933], [1.537, 1.694, 10.967], [3.788, 9.513, 8.047], [1.086, 4.467, 7.955], [6.609, 2.054, 5.394], [2.963, 7.455, 6.076], [6.299, 6.405, 9.693], [4.731, 3.863, 5.769], [5.412, 2.337, 11.857], [5.27, 5.153, 9.474], [4.02, 1.155, 5.241], [4.519, 5.52, 12.318], [8.806, 7.684, 10.219], [8.439, 2.589, 15.251], [8.201, 5.135, 7.076], [9.337, 1.757, 5.646], [6.716, 5.608, 6.507], [9.074, 0.998, 12.995], [8.079, 3.522, 7.103], [2.84, 0.066, 7.278], [6.01, 0.874, 8.269], [6.141, 3.758, 9.668], [5.057, 2.26, 5.927], [9.622, 5.495, 6.305], [8.975, 1.083, 11.314], [6.37, 2.433, 10.573], [3.342, 8.028, 7.554], [1.396, 0.926, 5.199], [5.08, 5.308, 6.494], [1.969, 9.414, 10.5], [0.473, 4.088, 11.594], [7.493, 1.018, 7.59], [2.129, 0.266, 11.433], [5.988, 6.167, 12.589], [1.676, 6.366, 6.093], [4.259, 5.161, 10.743], [4.195, 0.416, 16.885], [10.442, 1.375, 10.808], [4.261, 6.503, 5.696], [3.29, 9.512, 9.589], [8.163, 5.863, 14.144], [0.707, 5.04, 6.443], [9.407, 9.091, 9.744], [0.707, 1.94, 7.471], [4.42, 4.228, 13.305], [5.08, 1.998, 7.54], [3.094, 0.708, 15.745], [9.013, 4.723, 22.262], [5.541, 10.412, 20.062], [0.721, 2.313, 14.54], [3.762, 2.136, 23.368], [7.262, 2.137, 23.37], [3.85, 3.334, 19.003], [5.511, 6.086, 23.743], [1.28, 1.504, 16.202], [1.718, 2.279, 19.529], [1.949, 7.495, 19.947], [8.986, 7.482, 19.725], [8.593, 9.826, 14.358], [0.258, 8.86, 21.986], [9.014, 3.281, 23.792], [3.761, 8.859, 21.983], [9.745, 0.372, 15.652], [8.966, 10.12, 20.012], [3.766, 6.137, 21.784], [5.096, 1.56, 17.584], [0.015, 6.323, 15.631], [7.256, 8.858, 21.985], [9.006, 9.972, 22.269], [7.26, 6.139, 21.784], [9.007, 0.837, 23.742], [2.047, 4.951, 20.139], [9.091, 3.693, 18.601], [5.509, 9.976, 22.272], [7.266, 3.609, 21.976], [2.011, 3.279, 23.786], [0.266, 6.334, 19.65], [5.897, 2.426, 19.911], [7.268, 0.951, 19.605], [7.422, 4.892, 18.213], [0.262, 6.14, 21.783], [5.514, 4.725, 22.261], [5.51, 0.84, 23.748], [0.258, 7.382, 23.372], [0.259, 7.677, 18.099], [3.76, 7.383, 23.372], [10.11, 2.143, 17.524], [9.006, 8.527, 23.797], [5.474, 5.456, 19.915], [0.244, 0.944, 19.682], [9.021, 5.027, 20.167], [7.352, 6.288, 19.656], [0.26, 2.136, 23.366], [2.01, 6.084, 23.739], [3.764, 3.608, 21.974], [2.01, 0.837, 23.739], [0.258, 0.888, 21.783], [6.923, 7.933, 18.359], [9.075, 8.847, 18.167], [7.256, 7.383, 23.373], [7.975, 0.081, 17.666], [5.737, 3.497, 18.103], [2.01, 9.971, 22.267], [1.975, 8.89, 18.446], [3.614, 6.316, 19.732], [1.857, 10.184, 20.187], [1.004, 5.599, 11.908], [4.11, 8.02, 18.704], [3.055, 5.508, 17.933], [3.768, 0.888, 21.785], [2.01, 8.526, 23.795], [4.005, 1.364, 19.709], [5.0, 4.178, 16.405], [7.257, 0.889, 21.786], [0.262, 3.609, 21.972], [5.507, 8.53, 23.801], [2.014, 4.723, 22.261], [9.01, 6.086, 23.741], [5.512, 3.283, 23.787], [7.011, 3.834, 13.18], [9.033, 2.227, 19.933], [3.986, 5.554, 16.386], [0.373, 10.191, 18.034], [5.179, 9.649, 16.571], [5.08, 0.197, 13.699], [9.617, 2.532, 13.933], [5.389, 8.179, 17.484], [9.756, 3.742, 12.676], [2.08, 3.073, 16.965], [8.657, 1.448, 16.667], [2.716, 5.722, 15.243], [5.168, 6.863, 16.373], [1.614, 7.078, 15.41], [2.25, 8.275, 16.488], [6.732, 10.082, 14.122], [8.62, 8.339, 16.003], [7.552, 2.463, 17.771], [2.113, 3.809, 18.578], [3.25, 0.092, 18.196], [8.152, 5.52, 11.347], [0.375, 4.675, 18.377], [9.266, 8.243, 13.465], [9.186, 7.092, 14.805]]}, "structure_after_r2SCAN": {"cell_angstrom": [10.5, 10.5, 29.0], "elements": "O O Si O O O O O O Si Si O Si Si Si O O O Si O O O Si O O O Si Si O O Si O O O Si O Si O O Si O O O O O Si O Si O Si Si O O Si Si Si O O O O O Si O O O O Si Si O O O O Hf O O Hf Hf O O Hf O O O Hf O O O O O O O O O Hf O O O Hf Hf O O Hf O Hf O O Hf O Hf O Hf O O O Hf O Hf Hf O O O O O Hf Hf O Hf Hf Hf Hf O O O O O O Hf O O O O Hf O O O O Ge O O Ge Ge Ge O O Ge O O Ge O O O O Ge O O O O Ge", "tags": "011110111000001011111011111000010110111000100010011000110110111011010101211221211111222112112222112221111222212121111222221121121111112211222222111111111111111111111111", "positions_angstrom": [[4.499, 5.243, 8.023], [1.939, 2.202, 9.533], [5.396, 3.099, 13.245], [5.263, 1.915, 14.32], [1.798, 8.033, 11.173], [5.368, 9.921, 7.853], [1.575, 2.987, 11.955], [8.538, 10.099, 10.702], [-0.022, 3.764, 10.002], [0.792, 3.009, 8.674], [7.914, 2.068, 6.399], [8.447, 5.785, 8.533], [2.76, 0.124, 5.659], [0.438, 2.083, 5.889], [7.947, 6.448, 9.919], [2.792, 8.955, 5.246], [3.249, 6.595, 12.706], [9.074, 8.971, 7.955], [1.727, 6.934, 12.298], [7.688, 8.689, 8.624], [0.339, 9.458, 9.704], [0.823, 3.657, 5.504], [7.243, 5.377, 12.741], [5.908, 1.064, 9.83], [1.166, 7.676, 13.646], [7.856, 2.253, 10.904], [1.45, 1.679, 10.985], [3.788, 9.513, 8.047], [1.086, 4.467, 7.955], [6.609, 2.054, 5.394], [2.963, 7.455, 6.076], [6.299, 6.446, 9.696], [4.731, 3.863, 5.769], [5.288, 2.333, 11.815], [5.264, 5.213, 9.47], [4.02, 1.155, 5.241], [4.381, 5.574, 12.279], [9.037, 7.554, 10.388], [8.314, 2.599, 15.233], [8.201, 5.135, 7.076], [9.337, 1.757, 5.646], [6.716, 5.608, 6.507], [8.835, 1.016, 12.948], [8.079, 3.522, 7.103], [2.84, 0.066, 7.278], [6.01, 0.874, 8.269], [6.08, 3.792, 9.688], [5.057, 2.26, 5.927], [9.622, 5.495, 6.305], [8.866, 1.048, 11.23], [6.285, 2.448, 10.546], [3.342, 8.028, 7.554], [1.396, 0.926, 5.199], [5.08, 5.308, 6.494], [1.798, 9.426, 10.379], [0.397, 4.079, 11.563], [7.493, 1.018, 7.59], [2.005, 0.23, 11.404], [5.844, 6.2, 12.606], [1.676, 6.366, 6.093], [4.196, 5.234, 10.704], [3.841, 0.289, 16.778], [10.346, 1.431, 10.909], [4.261, 6.503, 5.696], [3.198, 9.525, 9.564], [7.931, 5.782, 14.173], [0.707, 5.04, 6.443], [9.206, 8.997, 9.581], [0.707, 1.94, 7.471], [4.269, 4.258, 13.25], [5.08, 1.998, 7.54], [2.802, 0.628, 15.607], [8.631, 4.662, 22.171], [5.159, 10.312, 19.987], [0.499, 2.16, 14.418], [3.38, 2.075, 23.277], [6.88, 2.076, 23.279], [3.496, 3.229, 18.896], [5.129, 6.024, 23.652], [0.982, 1.378, 16.081], [1.38, 2.172, 19.471], [1.587, 7.382, 19.882], [8.624, 7.37, 19.584], [8.392, 9.841, 14.146], [-0.124, 8.798, 21.895], [8.632, 3.22, 23.701], [3.379, 8.797, 21.892], [9.483, 0.262, 15.604], [8.593, 10.053, 19.979], [3.383, 6.076, 21.693], [4.761, 1.401, 17.517], [-0.21, 6.326, 15.531], [6.874, 8.796, 21.894], [8.624, 9.91, 22.178], [6.877, 6.078, 21.693], [8.625, 0.776, 23.651], [1.682, 4.847, 20.055], [8.717, 3.58, 18.513], [5.127, 9.914, 22.181], [6.884, 3.547, 21.885], [1.628, 3.217, 23.695], [-0.1, 6.23, 19.542], [5.535, 2.327, 19.797], [6.896, 0.838, 19.504], [7.027, 4.767, 18.148], [-0.12, 6.078, 21.692], [5.132, 4.664, 22.17], [5.128, 0.779, 23.658], [-0.124, 7.321, 23.281], [-0.06, 7.535, 18.004], [3.378, 7.322, 23.281], [9.797, 1.985, 17.528], [8.624, 8.466, 23.706], [5.102, 5.393, 19.89], [-0.146, 0.846, 19.573], [8.644, 4.935, 20.077], [6.974, 6.189, 19.553], [-0.122, 2.074, 23.275], [1.627, 6.022, 23.648], [3.382, 3.546, 21.883], [1.628, 0.775, 23.648], [-0.124, 0.827, 21.692], [6.534, 7.823, 18.282], [8.739, 8.719, 18.008], [6.874, 7.321, 23.282], [7.667, -0.011, 17.61], [5.387, 3.341, 17.965], [1.627, 9.909, 22.176], [1.613, 8.769, 18.368], [3.244, 6.203, 19.629], [1.512, 10.11, 20.098], [0.901, 5.594, 11.871], [3.74, 7.913, 18.632], [2.676, 5.4, 17.833], [3.385, 0.827, 21.694], [1.627, 8.465, 23.704], [3.6, 1.265, 19.598], [4.606, 4.035, 16.312], [6.875, 0.827, 21.695], [-0.12, 3.547, 21.881], [5.125, 8.468, 23.71], [1.631, 4.661, 22.17], [8.628, 6.024, 23.65], [5.13, 3.222, 23.696], [6.857, 3.823, 13.128], [8.644, 2.149, 19.864], [3.614, 5.421, 16.278], [-0.018, 10.028, 17.998], [4.809, 9.512, 16.495], [4.911, 0.241, 13.587], [9.41, 2.541, 13.831], [5.012, 8.049, 17.399], [9.654, 3.788, 12.658], [1.717, 2.958, 16.881], [8.364, 1.344, 16.577], [2.39, 5.655, 15.117], [4.818, 6.707, 16.327], [1.366, 7.076, 15.261], [1.947, 8.242, 16.411], [6.508, 10.06, 14.182], [8.344, 8.254, 15.984], [7.216, 2.352, 17.642], [1.75, 3.7, 18.484], [2.847, 0.009, 18.064], [8.024, 5.524, 11.344], [0.006, 4.546, 18.303], [9.002, 8.167, 13.417], [8.914, 7.05, 14.767]]}, "run_times": ["melt and quench of 2 cells with the learned potential PET-MAD, 64 runs (168 atoms): 2,081 to 5,471 s each on 4 vCPUs (AMD EPYC, Intel Xeon).", "r²SCAN relaxation, 127 runs (168 atoms): 105 to 749 s each on 16 vCPUs (AMD EPYC, Intel Xeon).", "HSE06 single point, 4 runs (168 atoms): 431 to 1,491 s each on 16 vCPUs (AMD EPYC, Intel Xeon)."]}